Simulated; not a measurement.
{"material": "Im-3m Cr(100) on I4₁/amd Mo₂N(001)", "family": "joints between two conductors", "design": {"substrate": "Mo2N", "film": "Cr", "fit": 1}, "method": "One abrupt interface between two stoichiometric slabs in vacuum, at 0 K, with the film strained to the substrate. Indices are on the axes of each space group's standard setting. Each crystal was relaxed beforehand in r²SCAN+rVV10 in VASP. The learned potential PET-MAD ranked its faces and endings, and with D3 chose the arrangement, and but for magnetic metals and some other magnets set the film's thinning and inner displacements and each slab's far face, which DFT holds as they are. r²SCAN+rVV10 in our DFT code (PAW, 480 eV, dipole correction) relaxed up to 6 Å on each side of the interface, and the same atoms of each slab alone, for up to three pairs of endings. The values are those of the pair with the highest work of separation less the cost of its two cuts, which is the potential's less what the bare slabs gain in DFT.", "check_against_measurements": {"summary": "The works were compared with published values for 30 pairs. The 6 pairs of solid elements, whose values rest on estimated surface energies, were 0.27 J/m² off (root mean square), but the 24 of a metal on a carbide, nitride or boride, mostly measured as liquid drops and then raised by 28% (the median by which the solid metals' calculated surface energies exceed their liquids' measured surface tensions), were 1.3 J/m² too high on average, and their differences hardly beat predicting none (1.15 against 1.26 J/m²). The work functions of 41 faces, nearly all of elements, were 0.31 eV off, and 0.11 eV too low on average. Works between other compounds, and the distance, are unchecked. About a fifth of the library was added after this comparison: most of its magnets, ordered alloys and semimetals, every crystal of over 24 atoms, and those with Pr, Nd or a noble gas.", "properties": {"work of separation": {"bar": "missed, with an error in a change of 1.18 J/m², against a bar of 0.45 and 1.44 for predicting no change", "least_change_taken_as_resolved": "1.45 J/m²"}, "contact potential": {"bar": "missed, with an error in a change of 0.41 eV, against a bar of 0.30 and 0.82 for predicting no change", "least_change_taken_as_resolved": "0.45 eV"}}}, "warnings": ["r²SCAN makes chromium's moments several times too large, and its real order is a spin-density wave, so these values needn't be real chromium's.", "Chromium's calculated lattice constant is 2.3% over the measured one, so the strains aren't real chromium's.", "Nothing tests how far the two crystals would react in time, or whether this interface could be grown. Other faces, endings or oxygen contents can give very different values."], "substrate": {"formula": "Mo2N", "space_group": "I4_1/amd", "lattice_lengths_A": [4.255, 4.255, 7.913], "face": "(001)", "cells_in_the_ending": 1, "outer_planes_before_relaxing": "Mo₂N, Mo₂N at 2.1 Å", "on_the_relaxed_bare_face": "each element's outermost atom lies at a depth of 0.0 Å for N and 0.3 Å for Mo", "bare_work_function_eV": 3.76}, "film": {"formula": "Cr", "space_group": "Im-3m", "lattice_lengths_A": [2.951, 2.951, 2.951], "face": "(100)", "cells_in_the_ending": 1, "outer_planes_before_relaxing": "Cr, Cr at 1.5 Å, Cr at 3.0 Å", "space_group_note": "The group is that without the spins. The cell was relaxed in a magnetic order of lower symmetry.", "note": "The lattice lengths are the unstrained crystal's, and the bare levels the strained film's.", "bare_work_function_eV": 3.83}, "fit": "2 cells of Cr(100) on 1 of Mo₂N(001), with [01-1] along [100], in 18.1 Å² and 34 atoms; the film is strained by +2.0% and +2.0% in the plane and −2.2% along its normal", "values": {"work_of_separation_J_per_m2": 4.71, "shortest_distance_across_A": 1.94, "contact_potential_eV": 0.08}, "standard_errors": {}, "definitions": {"work_of_separation_J_per_m2": "The energy to part the interface into two relaxed slabs, with the film still strained.", "shortest_distance_across_A": "The shortest distance between an atom of the substrate and one of the film.", "contact_potential_eV": "The film's work function less the substrate's, on the bare faces that join."}, "search": ["the learned potential PET-MAD, with D3's dispersion, relaxed 32 placings, and has a work of separation of 6.58 J/m² for this one", "Mo₂N ends, before relaxing and in one cell of its face, in Mo₂N, Mo₂N at 2.1 Å", "Cr ends, before relaxing and in one cell of its face, in Cr, Cr at 1.5 Å, Cr at 3.0 Å", "the potential has no spin, and was given V in place of Cr", "in the search, magnetic Cr kept its bulk's structure throughout"], "other_endings": [], "bonding": "shortest distance across 1.94 Å (Cr–N, the film's atom first); contacts within 1.17 times their covalent radii and 0.7 Å of both atoms' shortest: Cr–N 5.5 per nm² at 1.94 Å, Cr–Mo 33.1 per nm² at 2.68–3.18 Å", "magnetism": ["bulk Cr is antiferromagnetic, with 2.7 µB on Cr, which came lowest from 3 collinear starts in VASP's r²SCAN before it was relaxed, by 293 meV for each magnetic atom; longer and non-collinear orders weren't tried, and the real crystal's may differ", "in our DFT code's spheres, which differ from VASP's, its magnetic atoms nearest the interface have 1.8 to 2.4 µB on Cr, against 3.3 µB on Cr at the bare face; inside the slab they have 2.6 µB on Cr", "Cr's cells are counted as magnetic ones, and its slab's moments needn't cancel", "with spins started as in the bulk, the joined cell has −2.5 µB, and its parts 0.0"], "moments_of_the_structures_atoms_bohr_magnetons": [0.02, -0.01, 0.18, -0.02, 0.0, 0.0, 0.05, -0.01, 0.03, -0.01, 0.0, -0.1, 0.05, -0.02, 0.19, -0.34, 0.01, -0.44, -3.34, 2.71, -2.52, 2.61, -2.59, 2.6, -2.45, 2.36, -3.34, 2.71, -2.52, 2.62, -2.58, 2.59, -2.41, 1.79], "structure": {"cell_A": [[4.255, 0.0, 0.0], [0.0, 4.255, 0.0], [0.0, 0.0, 35.84]], "symbols": "Mo N Mo Mo N Mo Mo N Mo Mo N Mo Mo N Mo Mo N Mo Cr Cr Cr Cr Cr Cr Cr Cr Cr Cr Cr Cr Cr Cr Cr Cr", "substrate_atoms": 18, "positions_from_the_learned_potential_A": [[2.1, 2.26, 7.24], [4.23, 2.05, 6.94], [4.24, 4.22, 7.29], [2.1, 0.01, 9.0], [2.09, 2.11, 9.24], [4.23, 2.08, 9.11], [4.22, 0.02, 11.04], [2.08, 0.0, 11.12], [2.14, 2.13, 11.31], [4.24, 2.13, 12.93], [0.03, 4.25, 13.14], [2.15, 4.25, 13.21], [2.15, 2.13, 14.87], [0.02, 2.13, 15.0], [0.05, 0.0, 15.25], [2.16, 0.0, 17.06], [2.17, 2.13, 16.88], [0.04, 2.13, 17.13], [0.04, 2.13, 28.9], [0.04, 0.0, 27.45], [0.04, 2.13, 26.01], [0.04, 0.0, 24.57], [0.04, 2.13, 23.12], [0.04, 0.0, 21.68], [0.04, 2.13, 20.24], [0.04, 0.0, 18.79], [2.17, 0.0, 28.9], [2.17, 2.13, 27.45], [2.17, 0.0, 26.01], [2.17, 2.13, 24.57], [2.17, 0.0, 23.12], [2.17, 2.13, 21.68], [2.17, 0.0, 20.24], [2.17, 2.13, 18.79]], "relaxed_positions_A": [[2.1, 2.26, 7.24], [4.23, 2.05, 6.94], [4.24, 4.22, 7.29], [2.1, 0.01, 9.0], [2.09, 2.11, 9.24], [4.23, 2.08, 9.11], [4.22, 0.02, 11.04], [2.08, 0.0, 11.12], [2.14, 2.13, 11.31], [4.26, 2.13, 12.99], [0.03, 4.25, 13.15], [2.15, 4.25, 13.2], [2.15, 2.13, 14.89], [0.02, 2.13, 15.07], [0.03, 0.0, 15.27], [2.16, 0.0, 17.05], [2.16, 2.13, 16.95], [0.03, 2.13, 17.18], [0.04, 2.13, 29.0], [0.04, 0.01, 27.55], [0.04, 2.13, 26.11], [0.04, 0.01, 24.67], [0.04, 2.13, 23.19], [0.04, 0.01, 21.72], [0.03, 2.13, 20.26], [0.03, 0.0, 18.81], [2.16, 0.01, 29.0], [2.16, 2.13, 27.55], [2.16, 0.01, 26.11], [2.16, 2.13, 24.67], [2.16, 0.01, 23.18], [2.16, 2.13, 21.73], [2.16, 0.01, 20.23], [2.16, 2.13, 18.89]], "largest_force_eV_per_A": 0.071}, "run_times": ["structure search with the learned potential PET-MAD and D3 (34 atoms): 83 s on 16 vCPUs (Intel Xeon).", "r²SCAN+rVV10 relaxation of a slab in our DFT code, 3 runs (16 to 34 atoms): 39 to 252 s each on 16 vCPUs (AMD EPYC, Intel Xeon).", "r²SCAN+rVV10 single point of a slab in our DFT code, 3 runs (16 to 34 atoms): 12 to 192 s each on 16 vCPUs (AMD EPYC)."]}